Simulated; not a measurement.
{"step": "SiH2I2* → SiH2I* + I*", "covered_by": "CH3*, 14 in the cell, or 10.3 a nm²", "face": "C54-TiSi₂(111)", "about": "Part of a network of reactions for the thermal atomic layer deposition of TiSi2 on itself. The slab was cut from the crystal at rev-vdW-DF2's lattice (a = 4.805, b = 8.267, c = 8.541 Å), and is 6.9 Å thick, with its lowest 42% of atoms held and Si outermost. In rev-vdW-DF2 it had the lowest surface energy of 26 endings of 9 low-index faces that aren't polar, each in its smallest cell, at chemical potentials midway between those of the film's equilibria with its two neighbouring solids. In rev-vdW-DF2's tests of this slab with Cl, CO and an adatom, a finer k-mesh than the energies' moved an energy of adsorption by up to 0.01 eV (1.1%), a wider cell (where the site was the same) by 0.006 eV (0.5%), and more held layers by 0.04 eV (3.5%), where the percentages are of those energies' mean size. The film is taken to be this form of the crystal, though it may grow in another, or be amorphous.", "method": "Plane-wave PAW DFT in our DFT code. rev-vdW-DF2 made the structures and vibrations, from starts that learned potentials proposed, and r²SCAN+rVV10, optB88-vdW and RPBE are single points on those structures. optB88-vdW is close kin to rev-vdW-DF2, so their agreement shows little. RPBE has no dispersion, so it binds large fragments too weakly, to the slab and to each other. A star marks what is adsorbed. Energies are electronic, with no zero-point energy unless they say so. PET-MAD ran with D3 dispersion. The slab is Ti24Si48, with its lowest 30 atoms held, in a cell of 1.36 nm² by 27.5 Å, with a dipole correction. Its k-mesh is 2×2 shifted for structures and 3×3 for energies, which are extrapolated from a Gaussian smearing of 0.2 eV. Each energy had a search for lower electronic states. rev-vdW-DF2's also tested for a magnet, and the other methods have spin only where it found one. In a bond or a structure the slab's atoms are marked (s) and the layer's (l), and z is from the slab's highest atom under the layer alone. Atoms count as bonded within 1.22 times the sum of their covalent radii plus 0.1 Å, and hollows of different stacking aren't told apart. Wavenumbers are with the slab held still, so by the reduced mass the stretch of a bond to one of its atoms is too low, by up to about half where that atom is much the lighter. The layer is held still too, so the stretch of a heavy atom's bond to one of its light atoms can be several times too low. The layer's copies are spectators, and whatever the equation names is added to them. Every structure has that same count, which stay whole on the slab but are arranged anew, and its energy is taken against the layer alone, as its own search arranged it, which needn't be the lowest way. What is added can squeeze the spectators into the rest of a small cell, which can cost more than on a wide face at this coverage. Only a metal atom that is added, bare or in a complex, may bond to spectators, and not if one of its ligands is their like. Any other bond to one counts as another species, and so as another step. Whether such a layer would form, or last at a process's temperature, isn't tested here. Each reactant and product is at its lowest found, in a cell of its own with the whole layer. But SiH2I2* was sought by landing the free molecule, so a lower form may lie behind a barrier. A path may pass through such a form, and the values still count from the given one.", "the_layer_alone_in_rev-vdW-DF2": {"copies_by_their_bonds": {"C to 1 Si": 9, "C to 1 Si and 1 Ti; H to 1 Ti": 3, "C to 1 Si and 1 Ti": 1, "C to 1 Si and 2 Ti; H to 1 Ti (×2)": 1}, "it_rebuilds_the_face": "It moves atoms of the slab by up to about 1.6 Å."}, "search": "The learned potential PET-MAD began 36 scans and 80 guesses with the bonds half made, tried tops in 112 further arrangements of the spectators, and refined the lowest. A further search put DFT's top on the clean face among the spectators. DFT tried only the lowest few paths, and a lower one may exist. Moves between sites, of the spectators too, are taken to be faster than the step.", "known_errors": ["Against 15 barriers of small molecules on Ru, Rh, Ir and NiAl, derived from measurements (three are those of functionals that match molecular beams, one of them RPBE), the mean absolute error was 0.41 eV (46% of the mean size) in rev-vdW-DF2, 0.50 (55%) in r²SCAN+rVV10, 0.35 (39%) in optB88-vdW and 0.16 (18%) in RPBE. On average rev-vdW-DF2 put the 7 from the gas 0.56 eV (77%) too low, the 5 splittings on the surface 0.29 eV (31%) too low and the 3 recombinations 0.28 eV (22%) too high. In rev-vdW-DF2, 29 differences between them of over 0.2 eV (0.87 on average) were 58% off, and 86% had the right sign. So rev-vdW-DF2 missed our pass mark (0.2 eV and 25%, with differences under 50% off and 85% right in sign). RPBE met it. Trends between faces are barely tested. No measured case had a halogen, a precursor or a large ligand, or was on Mo or a silicide.", "That check is of clean faces. Among spectators only two values were checked, water's binding among O on Ru and CO's barrier to burning among O on Rh (with 0.44 of a layer, against the measured 0.5), and the mean absolute error was 0.18 eV (20% of the mean size) in rev-vdW-DF2, 0.33 (37%) in r²SCAN+rVV10, 0.18 (21%) in optB88-vdW and 0.27 (30%) in RPBE. These are too few for a pass.", "A lower arrangement may exist. A fragment that is no step's reactant has seldom had such a start.", "Of 161 random states and tops on covered faces, a search twice as long from another seed found one lower by over 0.1 eV for 29 (18%), by 1.12 eV at most, and only a higher one for 25. It found one for 1 of the 2 that had none.", "In 14 random cases with no spin in the narrower cells, VASP's r²SCAN+rVV10 gave the saddles' heights over their two ends within 0.008 eV of this program's on average (1.0% of their mean size), and 0.04 eV at worst."], "outcome": "The top is a saddle that was converged on DFT's forces, with a negative curvature along its mode. DFT relaxations from its two sides gave the structures before and after it. Those could stop at 0.05 eV/Å, so either may be a shelf and no true minimum.", "top_above_the_reactants_eV": {"covered": {"rev-vdW-DF2": 1.75, "r²SCAN+rVV10": 1.76, "optB88-vdW": 1.75, "RPBE": 1.93, "range": "0.18 eV, 10% of their mean size (0.01 eV without RPBE)"}, "clean": {"r²SCAN+rVV10": 0.41, "optB88-vdW": 0.41, "RPBE": 0.25}}, "top_above_the_free_molecule_eV": {"covered": {"rev-vdW-DF2": 1.31, "r²SCAN+rVV10": 1.29, "optB88-vdW": 1.14, "RPBE": 2.18, "range": "1.04 eV, 70% of their mean size (0.17 eV without RPBE)", "signs": "agree"}, "clean": {"r²SCAN+rVV10": -0.09, "optB88-vdW": -0.17, "RPBE": 0.59}}, "top_above_the_products_eV": {"covered": {"rev-vdW-DF2": 1.38, "r²SCAN+rVV10": 1.36, "optB88-vdW": 1.41, "RPBE": 0.81, "range": "0.60 eV, 48% of their mean size (0.05 eV without RPBE)"}, "clean": {"r²SCAN+rVV10": 1.34, "optB88-vdW": 1.28, "RPBE": 1.09}}, "reaction_energy_eV": {"covered": {"r²SCAN+rVV10": 0.39, "optB88-vdW": 0.34, "RPBE": 1.12, "signs": "agree"}, "clean": {"rev-vdW-DF2": -0.97, "r²SCAN+rVV10": -0.92, "optB88-vdW": -0.87, "RPBE": -0.84}}, "rates": {"about": "By transition-state theory, at kT/h over the highest in free energy of the top and the two sides, with no tunnelling, diffusion or count of equivalent paths. Where two fragments meet, a constant is per site, and is to be multiplied by both coverages. The adsorbate's atoms vibrate harmonically on a rigid slab, with imaginary modes and those under 50 cm⁻¹ raised to that, which understates the entropy of what is loosely bound. They leave out the layer's own vibrations and the entropy of its arrangements.", "°C": [200, 300, 400], "forward": {"rev-vdW-DF2_zero_point_change_to_the_top_eV": -0.08, "rev-vdW-DF2_prefactor_over_the_top_at_300_°C_per_s": "2.2e+13", "log10_rate_constant_per_s": {"rev-vdW-DF2": [-4.6, -1.4, 0.9], "r²SCAN+rVV10": [-4.6, -1.4, 0.9], "optB88-vdW": [-4.5, -1.3, 0.9], "RPBE": [-6.5, -2.9, -0.4], "range": [2.0, 1.6, 1.3], "range_without_RPBE": [0.1, 0.1, 0.0]}}, "backward": {"rev-vdW-DF2_zero_point_change_to_the_top_eV": -0.07, "rev-vdW-DF2_prefactor_over_the_top_at_300_°C_per_s": "7.5e+13", "log10_rate_constant_per_s": {"rev-vdW-DF2": [-0.1, 2.4, 4.2], "r²SCAN+rVV10": [0.1, 2.5, 4.3], "optB88-vdW": [-0.5, 2.1, 3.9], "RPBE": [5.9, 7.4, 8.4], "range": [6.4, 5.3, 4.5], "range_without_RPBE": [0.6, 0.4, 0.4]}}, "from_the_gas": {"about": "Of an ideal gas that is trapped at every collision, and then either leaves or takes this step, on 15 sites a nm². It assumes a free way to where the path begins, which may be a ready hole in the layer, so the real chance may be orders of magnitude lower.", "collisions_per_site_and_s_at_10_Pa": [4800.0, 4400.0, 4000.0], "log10_chance_per_collision_if_the_way_in_is_free": {"rev-vdW-DF2": [-17.2, -14.6, -12.8], "r²SCAN+rVV10": [-17.0, -14.5, -12.7], "optB88-vdW": [-15.4, -13.2, -11.5], "RPBE": [-26.4, -22.3, -19.3], "range": [11.0, 9.1, 7.8], "range_without_RPBE": [1.8, 1.4, 1.3]}}}, "in_rev-vdW-DF2": {"apart": {"SiH2I2*": "it lies clear of the slab", "I*": "I to 1 Si", "SiH2I*": "Si to 1 Si"}, "along_the_path": {"before": {"eV_against_the_top_on_the_structures_mesh": -1.85, "parting_I1–Si2_Å": 2.46, "bonded": "it lies clear of the slab"}, "top": {"eV_against_the_top_on_the_structures_mesh": 0.0, "parting_I1–Si2_Å": 3.61, "bonded": "it lies clear of the slab"}, "after": {"eV_against_the_top_on_the_structures_mesh": -0.03, "parting_I1–Si2_Å": 3.62, "bonded": "it lies clear of the slab"}}, "at_the_top": {"bonds_to_the_slab_Å": "none, and the nearest contact is 4.85 Å", "own_bonds_Å": {"Si2–H3": 1.5, "Si2–H4": 1.5, "Si2–I5": 2.5}, "bader_charge_e": -0.59, "bader_charges_e": {"I1": -0.58, "Si2": 1.7, "H3": -0.6, "H4": -0.61, "I5": -0.49}, "work_function_eV": {"the_layer_alone": 3.67, "with_it": 5.33}, "moment_of_the_cell_μB": 0.88, "wavenumbers_cm-1": "48i 16 20 28 34 45 55 67 197 301 493 533 760 2076 2142", "to_the_nearest_spectators_Å": ["H4–H(l) 2.43", "I1–H(l) 2.60", "Si2–H(l) 2.91"], "structure_Å": "I1 0.00 0.00 4.06; Si2 0.60 3.56 4.03; H3 1.36 2.73 5.02; H4 -0.78 3.04 3.77; I5 0.31 5.83 5.02; H(l) -2.50 3.82 2.25; H(l) 0.26 -0.98 1.66; H(l) 0.48 2.96 1.19"}}, "notes": ["SiH2I2* is bound differently on the clean face (I to 1 Ti), so the two faces' values are of unlike states.", "The top's structure and vibrations were found without spin. Its single point has spin, which lowers it by 0.11 eV in rev-vdW-DF2.", "The two faces' tops are bound in unlike ways, so their difference includes a change of path.", "In RPBE the reactant lies above the free molecule at this structure, so barriers and rates from that state mean little there."], "doubts": ["Some of these results are doubtful; see the notes after them."], "notes_on_the_results": {"doubts": ["SiH2I2*, with the layer, moves an atom of the slab by about 1.66 Å, so it doesn't simply lie on the face as that was cut.", "SiH2I2* on the clean face has a pose 0.46 eV lower in rev-vdW-DF2 that counts as broken, though its Si–H distance is only 2.06 Å, so its energy depends on where a bond is taken to end.", "In rev-vdW-DF2 2 of 5 starts of SiH2I2* on the clean face didn't stay as they were. The lowest of those became SiHI2* + H*, 0.46 eV below the given state, which may be short-lived.", "On PET-MAD 17 of 112 starts of SiH2I2* on the clean face broke up, so it may split as it lands. Its state is only the lowest that stayed whole.", "I*, with the layer, moves an atom of the slab by about 1.91 Å, so it doesn't simply lie on the face as that was cut.", "SiH2I*, with the layer, moves an atom of the slab by about 1.96 Å, so it doesn't simply lie on the face as that was cut.", "The top, with the layer, moves an atom of the slab by about 1.67 Å, so it doesn't simply lie on the face as that was cut.", "The top is taken against the reactant's rearranged layer too.", "In rev-vdW-DF2 the minimum just after the top is shallow, and lies about 1.35 eV above the products' own states. The way on from there wasn't followed, so the barrier may be too low.", "Past the top one product has yet to bond to the surface. DFT didn't follow the rest of the way, so the barrier may be too low."]}, "run_times": ["a search for a fragment's layers with the learned potential PET-MAD (168 atoms): 6,295 s on 16 vCPUs (AMD EPYC).", "anneals by molecular dynamics, and relaxations with a learned potential, and not DFT (128 atoms): 128 s on one shared H100.", "relaxations with a learned potential, and not DFT (128 atoms): 2 s on one shared H100.", "rev-vdW-DF2 relaxation of a slab in our DFT code, 5 runs (128 atoms): 101 to 305 s each on 16 vCPUs (AMD EPYC, Intel Xeon).", "rev-vdW-DF2 single point on a slab in our DFT code, with a search for lower electronic states, 6 runs (128 to 133 atoms): 39 to 976 s each on 16 vCPUs (AMD EPYC, Intel Xeon).", "a search for a fragment's poses with the learned potential PET-MAD (77 atoms): 744 s on 16 vCPUs (AMD EPYC).", "a search for a step's saddles with the learned potential PET-MAD, 3 runs (77 to 133 atoms): 1,220 to 4,984 s each on 16 vCPUs (AMD EPYC, Intel Xeon).", "a search for a fragment's poses among spectators with the learned potential PET-MAD (133 atoms): 1,170 s on 16 vCPUs (AMD EPYC).", "rev-vdW-DF2 search for a saddle and its ends in our DFT code, with the learned potential PET-MAD choosing the steps, 3 runs (133 atoms): 169 to 4,272 s each on 16 vCPUs (AMD EPYC, Intel Xeon).", "r²SCAN+rVV10 single point on a slab in our DFT code, with a search for lower electronic states, 2 runs (128 atoms): 268 to 388 s each on 16 vCPUs (Intel Xeon).", "optB88-vdW single point on a slab in our DFT code, with a search for lower electronic states, 2 runs (128 atoms): 45 to 56 s each on 16 vCPUs (AMD EPYC).", "RPBE single point on a slab in our DFT code, with a search for lower electronic states, 2 runs (128 atoms): 42 to 66 s each on 16 vCPUs (AMD EPYC, Intel Xeon).", "r²SCAN+rVV10 single point on a slab in our DFT code, with a search for lower electronic states (133 atoms): 224 s on 32 vCPUs (AMD EPYC).", "optB88-vdW single point on a slab in our DFT code, with a search for lower electronic states (133 atoms): 245 s on 32 vCPUs (AMD EPYC).", "RPBE single point on a slab in our DFT code, with a search for lower electronic states (133 atoms): 160 s on 32 vCPUs (AMD EPYC).", "rev-vdW-DF2 force constants of an adsorbate by finite differences in our DFT code (133 atoms): 496 s on 16 vCPUs (Intel Xeon)."]}